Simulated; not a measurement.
{"formula": "FeRh5Ga2", "space_group": "I4/mmm", "property": "optical response and colour of a metal", "method": {"name": "r²SCAN", "program": "dft", "known_error": "In our tests on 21 metals, its reflectance near 633 nm missed the measured one by 4 percentage points in the median, but by 19 to 28 in copper, TiN and AuAl₂, and in an earlier test by 38 in VN."}, "notes": ["The spectrum is that of independent particles, without local fields or spin–orbit coupling. The free electrons' damping isn't calculated, but taken as 0.1 eV. The transitions between bands are smeared by 0.1 eV, and their lifetimes, which would smooth peaks and dips, are left out.", "A reflectance is a flat surface's at normal incidence, and the colour is that of its mirror reflection in daylight. They and ε are means over polarisations. The film is free-standing and has that mean ε, and the sunlight is AM1.5G. The sphere is far smaller than the wavelength, and a value for a range is a mean over photon energy.", "These are the figures of the magnetic order that is given, and can change much with that order. The plasma energy and colour can be far off if the moments are false.", "The lowest plasmon is taken as the first energy at which ε₁ rises through zero with an ε₂ under 2, or under 5 if that zero is sharp.", "The remaining notes are on the crystal's structure and ground state.", "r²SCAN puts the magnetic metals Cr, Fe and Co too low in energy beside many of their compounds, so one that has been made can seem unstable, most of all where that element is among its competing phases.", "r²SCAN can give a metal moments that are too large, or that the real one lacks, and can choose the wrong order."], "caution": "The crystal's structure or ground state is in some doubt; see the notes after the results.", "values": {"unscreened_plasma_energy_of_free_electrons_eV": 4.04, "polarisation_of_plasmon_and_onset": "none, as they are those of the mean ε", "lowest_plasmon_eV": null, "interband_onset_eV": null, "reflectance_percent": {"450 nm": 65, "550 nm": 64, "633 nm": 64, "650 nm": 65}, "permittivity_at_633_nm": {"ε1": -6.5, "ε2": 30}, "interband_ε2": {"0.5 eV": 69, "0.75 eV": 63, "1 eV": 61, "1.25 eV": 53, "1.5 eV": 46, "2 eV": 30, "3 eV": 16, "5 eV": 5.9}, "plasmonic_quality_−ε1/ε2_at_633_nm": 0.21, "colour_CIELAB": {"L*": 84, "a*": -1, "b*": -1, "C*": 1}, "sunlight_absorbed_by_an_opaque_piece_percent": 33, "daylight_through_a_10_nm_film_percent": 14, "width_of_hyperbolic_range_eV": 0.0, "absorption_of_a_small_sphere_in_water_um2_per_um3": {"400 to 700 nm": 11, "700 to 1350 nm": 3.0}, "mean_interband_ε2_from_800_to_2500_nm": 58}, "structure": {"cell": {"a": 3.991, "c": 13.653}, "sites": [["Fe", "2a", 0, 0, 0], ["Rh", "2b", 0, 0, 0.5], ["Rh", "8g", 0, 0.5, 0.1311], ["Ga", "4e", 0, 0, 0.2491]], "relaxed_in": "r²SCAN", "starting_structure": "a calculated one from the Alexandria database"}, "ground_state": {"method": "r²SCAN", "program": "dft", "energy_above_hull_meV_per_atom": 77, "magnetic_order": "ferromagnetic", "kind_of_order_is_decided_in_this_method": false}, "notes_on_the_results": {"notes": ["The free electrons' plasma energy is 4.04 eV (4.0 across c and 4.1 along c). The mean ε₁ first rises through zero at 0.57 eV, but with an ε₂ of 78 that is too damped to count as a plasmon. The mean ε has no plasmon up to 24 eV.", "The mean ε₂ of the transitions between bands is already over 1 at 0.3 eV, the lowest energy that is looked at, so no onset is given.", "At 633 nm, depending on the polarisation, it reflects 63% across c and 67% along c, a contrast of 4 points.", "The absorption of a small sphere of it in water has no strong, clear peak between 0.5 and 5 eV, but rises to 88 μm² per μm³ by 5 eV. The sphere's plasmon needs ε₁ near −3.5 and a small ε₂.", "From 6.20 eV to 8 eV, the highest that is looked at, ε₁ is negative for one polarisation and positive for another, and that is the widest of several such stretches. But to count as hyperbolic it has to be larger in size than ε₂ in both, and no such range is 0.05 eV wide. Within that stretch it comes nearest at 6.64 eV, where ε is 0.90 + 4.4i across c and −0.80 + 5.0i along c.", "The remaining notes are on the crystal's structure and ground state.", "The magnetic order is undecided, since the lowest states are too close to rank with confidence."]}, "run_times": {"this_property": ["r²SCAN single point with independent-particle optics (8 atoms, 784 k-points, 392-point k-mesh for the optics, 132 bands, k·p interpolation between the k-points, spin-polarised): 4.1 min on 4 vCPUs (Intel Xeon)."]}}